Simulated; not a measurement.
{"formula": "Ba3Ga3Si", "space_group": "Imm2", "property": "surface energy and work function", "of": {"face": "(1 0 1)", "terminations": ["half a plane of Ba, with Ga at 0.55 Å, Ba at 1.38 Å and Si at 1.88 Å beneath it as cut", "half a plane of Ba, with Ga at 0.54 Å, Ba at 1.35 Å and Ga at 1.86 Å beneath it as cut"]}, "method": {"name": "r²SCAN on a slab", "program": "dft", "known_error": "In our r²SCAN tests on four faces of Fe and Ni, work functions were 0.25 to 1.0 eV too low, and Fe's mean surface energy matched measurement; other magnets' are untested."}, "notes": ["The slab was started in the crystal's magnetic order, and no other was tried at the face.", "The surface stress is rough: in our test on one face of a metal, it went from 0.8 to 1.9 N/m with the mesh and the thickness.", "The cut leaves half of one plane on each side, and a face that ends in a whole plane can have very different values.", "The cut breaks 15.2 Ba–Ga (3.49 to 3.65 Å), 13.3 Ba–Ba (4.22 to 4.38 Å), 3.8 Ba–Si (3.53 Å), 1.9 Ga–Ga (2.56 Å) and 1.9 Ga–Si (2.58 Å) bonds per nm², for the two new faces together.", "The slab's two sides differ, so its energy and stress are their means, and any pair of numbers is in the order of the terminations.", "The slab is bare and stoichiometric. A learned potential (PET-OMat) chose its cut and starting positions, from which r²SCAN relaxed it, with its middle held. A reconstruction may have been missed, and no other thickness was tried."], "caution": "The crystal's structure or ground state is in some doubt; see the notes after the results.", "structure": {"cell": {"a": 4.354, "b": 5.026, "c": 20.439}, "sites": [["Ba", "2a", 0, 0, 0], ["Ba", "2a", 0, 0, 0.3603], ["Ba", "2b", 0, 0.5, 0.6768], ["Ga", "2a", 0, 0, 0.5511], ["Ga", "2a", 0, 0, 0.8061], ["Ga", "2b", 0, 0.5, 0.2403], ["Si", "2b", 0, 0.5, 0.1185]], "relaxed_in": "r²SCAN", "starting_structure": "a calculated one from the Alexandria database", "slab": {"atoms": 42, "thickness_A": 12.8, "surface_cell": {"a": 10.05, "b": 10.75, "gamma": 103.5}}}, "values": {"mean_surface_energy_J_per_m2": 0.7, "work_function_eV": [2.17, 2.39], "mean_tensile_surface_stress_averaged_over_directions_N_per_m": 0.4, "outer_atoms_move_out_from_slab_middle_A": [{"Ba": -0.15}, {"Ba": -0.05}]}, "ground_state": {"method": "r²SCAN", "program": "dft", "energy_above_hull_meV_per_atom": 28, "magnetic_order": "ferromagnetic", "kind_of_order_is_decided_in_this_method": false}, "notes_on_the_results": {"notes": ["Another cut of this face gives 0.71 J/m², as the mean of its two sides.", "The remaining notes are on the crystal's structure and ground state.", "The magnetic order is undecided, since no order with opposed spins was tried. DFT often gives a metal weak moments that the real one lacks, so this one's may not be real."]}, "run_times": {"this_property": ["The learned potential PET-OMat, first guess at the structure, which DFT may not use (7 atoms): 9 s on 4 vCPUs (AMD EPYC).", "The learned potential PET-OMat, screening and relaxations of candidate slabs, 3 runs (at most 96 atoms): from 53 s (1 face) to 2.9 min (13 faces) on 16 vCPUs (AMD EPYC), summing to 4.7 min.", "r²SCAN relaxation in a fixed cell, 5 runs (spin-polarised, cell with vacuum): from 70 s (14 atoms, 72 k-points, 4 steps) to 16 min (42 atoms, 16 k-points, 5 steps) on 16 vCPUs (Intel Xeon), summing to 43 min.", "r²SCAN single point, 9 runs (spin-polarised): from 2.0 min (14 atoms, 143 k-points, cell with vacuum) to 28 min (42 atoms, 36 k-points, cell with vacuum) on 16 vCPUs (Intel Xeon), summing to 65 min.", "Together these used 30 vCPU-hours.", "These runs were for 5 cuts of its faces together."]}}